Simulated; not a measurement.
{"formula": "Sb2F13", "space_group": "P-1", "property": "surface energy and work function", "of": {"face": "(0 0 1)", "termination": "F, with F at 1.22 Å beneath it as cut"}, "method": {"name": "r²SCAN+rVV10 on a slab", "program": "dft", "known_error": "In our r²SCAN tests on four faces of Fe and Ni, work functions were 0.25 to 1.0 eV too low, and Fe's mean surface energy matched measurement; other magnets' are untested."}, "notes": ["The slab was started in the crystal's magnetic order, and no other was tried at the face.", "The surface stress is rough: in our test on one face of a metal, it went from 0.8 to 1.9 N/m with the mesh and the thickness.", "Layers, chains or molecules can stay where the learned potential left them, with forces under the limit, so the outer atoms' moves are unsure.", "The cut isn't flat, but goes round some atoms.", "The cut breaks no bond between nearest neighbours.", "The slab is bare and stoichiometric. A learned potential (PET-OMat) chose its cut and starting positions, from which r²SCAN+rVV10 relaxed it. A reconstruction may have been missed, and no other thickness was tried.", "The values leave out spin–orbit coupling.", "The remaining notes are on the crystal's structure and ground state.", "The crystal's molecules are separate and have unpaired electrons, so the run could miss a gap that needs those to stay on their own molecules, or the molecules to distort or pair up.", "Without a U, r²SCAN+rVV10 can turn an insulating oxide or halide with moments into a metal.", "r²SCAN+rVV10 can give a metal moments that are too large, or that the real one lacks, and can choose the wrong order."], "caution": "Some of these results are doubtful; see the notes after them.", "structure": {"cell": {"a": 4.911, "b": 6.611, "c": 7.251, "alpha": 69.18, "beta": 83.11, "gamma": 69.82}, "sites": [["Sb", "2i", 0.1529, 0.1239, 0.7233], ["F", "1a", 0, 0, 0], ["F", "2i", 0.1171, 0.8658, 0.6901], ["F", "2i", 0.2387, 0.7107, 0.3475], ["F", "2i", 0.1566, 0.3646, 0.8033], ["F", "2i", 0.298, 0.2365, 0.4723], ["F", "2i", 0.4172, 0.5189, 0.0797], ["F", "2i", 0.5193, 0.9443, 0.84]], "relaxed_in": "r²SCAN+rVV10", "starting_structure": "a calculated one from the Materials Project", "slab": {"atoms": 30, "thickness_A": 13.6, "surface_cell": {"a": 4.91, "b": 6.61, "gamma": 69.8}}}, "values": {"surface_energy_J_per_m2": 0.13, "work_function_eV": 11.01, "tensile_surface_stress_averaged_over_directions_N_per_m": 0.0, "outer_atoms_move_out_from_slab_middle_A": {"F": 0.0}}, "ground_state": {"method": "r²SCAN+rVV10", "program": "dft", "energy_above_hull_meV_per_atom": 50, "magnetic_order": "ferromagnetic", "kind_of_order_is_decided_in_this_method": false}, "notes_on_the_results": {"notes": ["The work function lies outside the usual range, so it may be wrong.", "The remaining notes are on the crystal's structure and ground state.", "The crystal's relaxation moved far from the starting structure."]}, "run_times": {"this_property": ["The learned potential PET-OMat, first guess at the structure, which DFT may not use (15 atoms): 10 s on 4 vCPUs (AMD EPYC).", "The learned potential PET-OMat, screening and relaxations of candidate slabs, 4 runs: from 1.8 min (at most 96 atoms, 1 face) to 15 min (at most 96 atoms, 15 faces) on 16 vCPUs (AMD EPYC), summing to 27 min.", "r²SCAN+rVV10 relaxation in a fixed cell, 4 runs (spin-polarised, cell with vacuum): from 18 min (30 atoms, 48 k-points, 9 steps) to 4.8 h (60 atoms, 24 k-points, 26 steps) on 16 vCPUs, summing to 9.3 h.", "r²SCAN+rVV10 relaxation in a fixed cell (75 atoms, 20 k-points, spin-polarised, cell with vacuum, 16 steps): 5.1 h on 32 vCPUs (AMD EPYC).", "r²SCAN+rVV10 single point, 7 runs (spin-polarised): from 3.2 min (15 atoms, 1,045 k-points) to 74 min (60 atoms, 55 k-points, cell with vacuum) on 16 vCPUs, summing to 2.4 h.", "r²SCAN+rVV10 single point (75 atoms, 35 k-points, spin-polarised, cell with vacuum): 21 min on 32 vCPUs (AMD EPYC).", "r²SCAN+rVV10 relaxation in a fixed cell, with its SCF unconverged (75 atoms, 20 k-points, spin-polarised, cell with vacuum): 1.9 h on 16 vCPUs (AMD EPYC).", "Together these used 398 vCPU-hours.", "These runs were for 5 cuts of its faces together."]}}